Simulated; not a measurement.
{"material": "amorphous SiO₂/largely crystalline HfO₂ with an oxide layer of 50% Li and 50% Sn, at 3.6×10¹⁴ cations/cm²", "family": "thinner and thicker dipole layers between amorphous silica and largely crystalline hafnia", "design": {"dopant": "Sn", "codopant": "Li", "share": 50, "cations": 4}, "added_cations_1e14_per_cm2": {"Li": 1.81, "Sn": 1.81}, "method": "Learned potentials made this structure. NEP89 quenched the two films, and PET-MAD relaxed them, and then, with every mass set to 25 u, melted the middle of the stack at 5000 K, held it at 3200 K for 4.5 ps, cooled it to 1400 K in 9 ps and then to 100 K, and relaxed it. r²SCAN at 500 eV (PAW, Γ point, dipole correction) then relaxed it for up to 12 steps, towards 0.12 eV/Å. Atoms tagged 0 stayed where the potentials put them, and those tagged 2 moved as one body. The undoped stacks' and crystalline oxides' values were calculated beforehand in the DFT code, with the same PAW files. A threshold shift is the vacuum step of a blank, which is the same stack with a layer of HfO₂, less this stack's. The blank's layer has as many cations as this one. What HSE06 adds to the blank is taken from a blank with eight. No cell was tested for whether bonds still join the silica to the hafnia.", "check_against_measurements": "At this dose the method failed its check. With La, Al and Y, mean shifts from the blank were 0.165 V off, where predicting no shift gives 0.166, though the three came out in the measured order. From the stack with no layer, which wasn't the check's zero, they were 0.05 V off. The measured values were interpolated or scaled from other doses, and the other elements and quantities are unchecked at this one. No measured shift was compared for Li. No measured shift was compared for Sn.", "limits": "There is no silicon channel, gate metal or fixed charge, and the layer was put at the interface by hand. The potentials have no explicit long-range electrostatics. PET-MAD's energies favour large dipoles more than r²SCAN's do, so it probably exaggerates differences between layers. The slab's free faces can set its gap. The melt's height is fixed by an assumed volume for each oxide, which the added thickness mostly repeats.", "note": "This is one small glass. Its step scatters from glass to glass by 0.6 to 1.2 V, depending on the layer, so only the mean of many is a prediction. A state's shares are as the DFT code divides it among the atoms, and another division would give other shares.", "zero_of_the_shifts": "The blank only adds HfO₂ to HfO₂, which should shift nothing, yet its vacuum step lies 0.21 ± 0.05 V from that of the stack with no layer, for an unknown cause. So the zero of these shifts is unsure by about that much, and those from the blank were mostly more negative than the measured ones.", "threshold_shift_of_all_cells_V": {"mean": -0.306, "standard_error": 0.077, "cells": 124, "mean_from_the_stack_with_no_layer": -0.094}, "r2SCAN": {"vacuum_step_hafnia_less_silica_eV": -2.356, "slab_gap_eV": 2.178, "highest_filled_state_shares": {"O": 0.93, "Si": 0.05, "Hf": 0.0, "Sn": 0.0, "Li": 0.02}, "lowest_empty_state_shares": {"O": 0.56, "Si": 0.02, "Hf": 0.14, "Sn": 0.27, "Li": 0.01}, "threshold_shift_V": 1.106, "largest_force_left_eV_per_angstrom": 0.086, "dopants": {"Li": {"effective_coordination_number": 2.55, "oxygen_bond_angstrom": 1.882, "share_of_its_oxygens_on_Si": 0.71, "share_of_its_oxygens_on_Hf": 0.43}, "Sn": {"effective_coordination_number": 4.42, "oxygen_bond_angstrom": 1.983, "share_of_its_oxygens_on_Si": 0.44, "share_of_its_oxygens_on_Hf": 0.67}}, "Si_O_Si_bridges": 42, "oxygens_on_one_Si": 12, "O_O_bonds": 0}, "structure_from_the_learned_potentials": {"cell_angstrom": [10.5, 10.5, 27.0], "elements": "O O Si O O O O O O Si Si Si Si O O Si O Si O O O Si Si O O Si O O Si O O O O Si O Si Si O O Si O O O O O O O O Si O O O Si O O O O Si Si Si Si O Si Si O O O O O Si O O Hf O O Hf O Hf Hf O O O Hf Hf O O Hf O Hf O Hf O O O Hf O Hf O O O O O Hf O O O O O O O O O O O O O O O O Hf O O Hf Hf O O O Hf O O Hf Hf O O O Hf O O Hf Hf O Hf Hf Hf O O Sn Sn O Li Li O O", "tags": "110010010100100011101110111010101001111001101001011001010110000100111010212121212121211122222212111112212222111211112111111211222211222212212122111111111", "positions_angstrom": [[1.82, 4.736, 12.417], [4.351, 8.853, 9.56], [0.344, 5.976, 5.952], [9.718, 9.804, 5.141], [3.664, 3.943, 14.758], [4.152, 6.838, 7.639], [7.251, 0.693, 5.025], [9.513, 4.197, 10.725], [0.529, 8.757, 7.259], [6.844, 8.94, 12.696], [0.458, 9.596, 8.631], [3.5, 6.407, 6.212], [5.543, 5.32, 11.294], [6.832, 5.11, 6.502], [0.654, 3.058, 7.684], [5.507, 4.121, 6.37], [7.103, 0.043, 9.466], [9.438, 8.3, 10.924], [7.894, 5.457, 8.915], [6.113, 8.684, 7.645], [1.025, 2.396, 10.313], [5.144, 2.966, 9.376], [8.431, 5.349, 10.442], [4.323, 5.068, 5.755], [0.366, 8.398, 11.724], [1.775, 8.954, 11.165], [4.824, 5.419, 12.726], [5.189, 3.599, 7.878], [0.195, 2.082, 8.946], [5.562, 2.706, 5.498], [4.832, 4.215, 10.403], [8.28, 10.356, 7.228], [8.062, 1.308, 11.611], [6.818, 10.139, 7.911], [4.544, 0.043, 5.109], [1.764, 0.584, 13.185], [5.628, 7.366, 14.989], [5.475, 9.098, 11.866], [9.654, 9.179, 9.564], [5.759, 1.071, 5.662], [3.595, 9.379, 7.259], [5.276, 6.776, 10.62], [6.722, 2.643, 9.738], [9.48, 6.137, 6.882], [3.235, 1.0, 13.675], [8.721, 3.647, 7.232], [3.735, 7.748, 5.25], [1.706, 9.112, 9.562], [0.486, 8.895, 5.625], [9.14, 1.842, 9.302], [9.191, 6.754, 10.676], [1.92, 6.02, 6.43], [4.563, 8.34, 8.063], [6.97, 10.329, 13.544], [1.916, 9.595, 5.18], [4.164, 1.786, 9.617], [0.292, 7.362, 5.056], [4.546, 8.146, 10.967], [7.518, 1.357, 13.13], [8.717, 0.44, 5.757], [3.476, 9.358, 5.631], [0.119, 4.393, 5.473], [10.071, 3.192, 6.468], [7.74, 1.456, 10.01], [9.642, 1.796, 5.755], [0.574, 0.648, 8.255], [3.034, 8.013, 11.626], [2.001, 10.496, 11.671], [5.974, 5.914, 15.612], [8.234, 5.179, 7.369], [8.196, 8.827, 11.828], [5.866, 0.78, 7.258], [6.794, 5.887, 20.448], [3.313, 9.187, 17.29], [5.045, 7.0, 20.157], [4.981, 2.014, 17.802], [6.793, 4.514, 21.92], [5.374, 5.1, 17.303], [1.547, 3.223, 21.548], [8.72, 9.896, 15.949], [3.296, 4.514, 21.919], [6.616, 0.644, 18.275], [8.546, 8.473, 21.544], [10.183, 2.372, 15.293], [1.548, 9.728, 19.962], [9.142, 2.565, 16.974], [8.474, 4.295, 17.753], [10.292, 5.067, 18.36], [3.294, 5.887, 20.446], [3.295, 9.764, 21.92], [10.295, 0.64, 20.444], [10.295, 4.516, 21.921], [3.295, 2.073, 21.975], [6.795, 7.323, 21.973], [2.67, 7.469, 16.374], [1.547, 4.478, 19.965], [1.63, 10.44, 17.573], [1.624, 6.413, 14.906], [7.232, 8.539, 18.098], [3.985, 7.236, 14.72], [6.91, 5.704, 18.366], [8.543, 4.478, 19.966], [8.546, 3.223, 21.548], [0.952, 8.682, 16.56], [10.295, 2.075, 21.972], [3.294, 7.322, 21.971], [5.045, 1.752, 20.158], [10.295, 7.326, 21.972], [8.784, 5.292, 16.119], [4.442, 6.916, 17.595], [6.584, 7.711, 13.721], [8.544, 9.728, 19.96], [6.214, 2.3, 13.297], [1.076, 1.137, 16.119], [5.087, 1.321, 15.962], [5.72, 8.688, 15.953], [8.545, 7.002, 20.157], [3.736, 3.696, 17.639], [10.264, 0.224, 18.366], [4.55, 2.255, 14.328], [2.188, 6.052, 17.641], [6.447, 3.371, 17.443], [10.21, 5.577, 14.841], [6.795, 0.637, 20.448], [0.803, 1.898, 13.22], [3.26, 0.981, 18.359], [10.294, 9.766, 21.914], [1.546, 8.473, 21.544], [5.045, 9.725, 19.963], [1.547, 1.754, 20.158], [8.346, 10.134, 17.88], [1.581, 4.284, 17.765], [5.046, 4.476, 19.963], [6.796, 2.073, 21.974], [6.796, 9.764, 21.919], [5.046, 8.471, 21.547], [9.906, 4.014, 13.684], [8.545, 1.754, 20.157], [3.295, 0.637, 20.449], [3.108, 5.473, 13.673], [1.545, 7.003, 20.156], [5.289, 8.655, 17.959], [10.294, 5.888, 20.449], [5.046, 3.222, 21.546], [1.079, 9.862, 13.977], [0.8, 4.014, 15.956], [10.192, 8.99, 15.021], [0.386, 3.479, 11.938], [7.155, 5.18, 11.423], [6.589, 10.255, 15.38], [2.659, 1.226, 10.203], [9.561, 7.366, 14.239], [8.665, 1.629, 14.206]]}, "structure_after_r2SCAN": {"cell_angstrom": [10.5, 10.5, 27.0], "elements": "O O Si O O O O O O Si Si Si Si O O Si O Si O O O Si Si O O Si O O Si O O O O Si O Si Si O O Si O O O O O O O O Si O O O Si O O O O Si Si Si Si O Si Si O O O O O Si O O Hf O O Hf O Hf Hf O O O Hf Hf O O Hf O Hf O Hf O O O Hf O Hf O O O O O Hf O O O O O O O O O O O O O O O O Hf O O Hf Hf O O O Hf O O Hf Hf O O O Hf O O Hf Hf O Hf Hf Hf O O Sn Sn O Li Li O O", "tags": "110010010100100011101110111010101001111001101001011001010110000100111010212121212121211122222212111112212222111211112111111211222211222212212122111111111", "positions_angstrom": [[1.904, 4.809, 12.442], [4.381, 8.875, 9.56], [0.344, 5.976, 5.952], [9.718, 9.804, 5.141], [3.812, 3.894, 14.731], [4.152, 6.838, 7.639], [7.251, 0.693, 5.025], [9.609, 4.219, 10.731], [0.529, 8.757, 7.259], [6.904, 8.988, 12.683], [0.458, 9.596, 8.631], [3.5, 6.407, 6.212], [5.665, 5.402, 11.301], [6.832, 5.11, 6.502], [0.654, 3.058, 7.684], [5.507, 4.121, 6.37], [7.107, 0.059, 9.463], [9.495, 8.319, 10.925], [7.947, 5.468, 8.928], [6.113, 8.684, 7.645], [1.054, 2.392, 10.301], [5.194, 3.039, 9.405], [8.527, 5.373, 10.441], [4.323, 5.068, 5.755], [0.411, 8.489, 11.741], [1.831, 8.994, 11.151], [4.933, 5.417, 12.732], [5.189, 3.599, 7.878], [0.203, 2.084, 8.942], [5.562, 2.706, 5.498], [4.947, 4.364, 10.345], [8.28, 10.356, 7.228], [8.138, 1.296, 11.594], [6.818, 10.139, 7.911], [4.544, 0.043, 5.109], [1.978, 0.629, 13.144], [5.811, 7.346, 14.991], [5.509, 9.219, 11.905], [9.663, 9.192, 9.56], [5.759, 1.071, 5.662], [3.595, 9.379, 7.259], [5.422, 6.897, 10.717], [6.765, 2.677, 9.761], [9.48, 6.137, 6.882], [3.48, 0.944, 13.62], [8.721, 3.647, 7.232], [3.735, 7.748, 5.25], [1.719, 9.112, 9.549], [0.486, 8.895, 5.625], [9.151, 1.856, 9.287], [9.315, 6.765, 10.671], [1.92, 6.02, 6.43], [4.563, 8.34, 8.063], [7.116, 10.343, 13.573], [1.916, 9.595, 5.18], [4.204, 1.895, 9.75], [0.292, 7.362, 5.056], [4.61, 8.236, 10.995], [7.718, 1.352, 13.148], [8.717, 0.44, 5.757], [3.476, 9.358, 5.631], [0.119, 4.393, 5.473], [10.071, 3.192, 6.468], [7.761, 1.465, 10.006], [9.642, 1.796, 5.755], [0.574, 0.648, 8.255], [3.092, 8.065, 11.632], [2.105, 10.537, 11.625], [6.193, 5.903, 15.604], [8.234, 5.179, 7.369], [8.228, 8.828, 11.79], [5.866, 0.78, 7.258], [7.093, 5.936, 20.444], [3.562, 9.178, 17.337], [5.344, 7.05, 20.153], [5.265, 2.043, 17.797], [7.091, 4.563, 21.916], [5.628, 5.121, 17.32], [1.845, 3.272, 21.544], [8.955, 9.902, 15.964], [3.594, 4.564, 21.915], [6.931, 0.76, 18.283], [8.844, 8.523, 21.54], [10.432, 2.394, 15.251], [1.846, 9.778, 19.958], [9.374, 2.604, 16.917], [8.737, 4.339, 17.738], [10.573, 5.04, 18.366], [3.592, 5.936, 20.442], [3.593, 9.813, 21.916], [10.594, 0.69, 20.44], [10.594, 4.566, 21.917], [3.594, 2.122, 21.971], [7.094, 7.372, 21.969], [2.872, 7.488, 16.377], [1.845, 4.527, 19.96], [1.91, 10.488, 17.562], [1.793, 6.469, 14.906], [7.456, 8.646, 18.144], [4.17, 7.213, 14.755], [7.184, 5.749, 18.363], [8.842, 4.528, 19.961], [8.844, 3.272, 21.544], [1.197, 8.756, 16.524], [10.594, 2.124, 21.968], [3.593, 7.372, 21.967], [5.344, 1.801, 20.154], [10.594, 7.375, 21.968], [9.047, 5.397, 16.149], [4.644, 6.881, 17.662], [6.677, 7.731, 13.679], [8.842, 9.777, 19.956], [6.466, 2.346, 13.399], [1.377, 1.241, 16.158], [5.285, 1.335, 15.971], [5.94, 8.636, 15.994], [8.843, 7.052, 20.153], [4.007, 3.735, 17.653], [10.555, 0.283, 18.366], [4.746, 2.23, 14.318], [2.378, 6.046, 17.584], [6.716, 3.41, 17.433], [10.4, 5.6, 14.792], [7.093, 0.687, 20.444], [1.082, 1.987, 13.21], [3.545, 1.009, 18.362], [10.593, 9.816, 21.91], [1.845, 8.523, 21.54], [5.343, 9.774, 19.959], [1.845, 1.804, 20.153], [8.618, 10.208, 17.883], [1.824, 4.266, 17.72], [5.345, 4.525, 19.958], [7.094, 2.122, 21.97], [7.094, 9.814, 21.915], [5.344, 8.52, 21.542], [10.034, 4.002, 13.679], [8.843, 1.803, 20.152], [3.593, 0.687, 20.444], [3.245, 5.455, 13.699], [1.843, 7.052, 20.152], [5.512, 8.619, 17.994], [10.593, 5.938, 20.444], [5.345, 3.271, 21.542], [1.256, 9.957, 13.98], [1.019, 4.066, 15.902], [10.407, 9.016, 14.995], [0.512, 3.517, 11.916], [7.269, 5.228, 11.449], [6.801, 10.226, 15.414], [2.683, 1.229, 10.105], [9.754, 7.408, 14.215], [8.954, 1.548, 14.146]]}, "run_times": ["melt and quench of 2 cells with the learned potential PET-MAD, 64 runs (153 atoms): 2,410 to 6,810 s each on 4 vCPUs (AMD EPYC, Intel Xeon).", "r²SCAN relaxation, 128 runs (153 atoms): 100 to 807 s each on 16 vCPUs (AMD EPYC, Intel Xeon).", "HSE06 single point, 4 runs (153 atoms): 536 to 932 s each on 16 vCPUs (AMD EPYC, Intel Xeon)."]}